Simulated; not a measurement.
{"formula": "ScCo2B2C", "space_group": "I4/mmm", "property": "electric field gradients and quadrupole couplings", "method": {"name": "r²SCAN", "program": "dft", "known_error": "In our tests on 74 crystals, none a known magnet or with a U, 83 quadrupole couplings lay typically 10% from the measured ones, but small ones can be far off, and in four salts with nearly degenerate d orbitals Fe's Mössbauer splittings were mostly 1.6 to 3 times too large."}, "notes": ["The gradients are for atoms at rest. Vzz is the tensor's principal value of largest size. A coupling is the size of eQVzz/h, for the isotope's tabulated quadrupole moment Q (Stone, IAEA, INDC(NDS)-0833, 2021).", "The gradients are those of the magnetic state, whose order, uneven filling of the orbitals or slight distortion can give a site a gradient or an asymmetry that the structure's symmetry forbids. Where it makes a site's atoms differ, the largest is given. An NQR line leaves out the hyperfine field of that order, which would split it.", "The remaining notes are on the crystal's structure and ground state.", "r²SCAN puts the magnetic metals Cr, Fe and Co too low in energy beside many of their compounds, so one that has been made can seem unstable, most of all where that element is among its competing phases.", "r²SCAN can give a metal moments that are too large, or that the real one lacks, and can choose the wrong order."], "caution": "Some of these results are doubtful; see the notes after them.", "values": {"sites": {"Sc": {"Vzz_1e21_V_per_m2": 3.27, "asymmetry": 0.0, "isotope": "45Sc", "quadrupole_coupling_size_MHz": 17.4, "highest_NQR_line_MHz": 3.73}, "Co": {"Vzz_1e21_V_per_m2": 3.11, "asymmetry": 0.0, "isotope": "59Co", "quadrupole_coupling_size_MHz": 31.6, "highest_NQR_line_MHz": 6.77}, "B": {"Vzz_1e21_V_per_m2": -1.25, "asymmetry": 0.0, "Vzz_axis": "along c (towards a neighbouring C)", "isotope": "11B", "quadrupole_coupling_size_MHz": 1.22, "highest_NQR_line_MHz": 0.612}, "C": {"Vzz_1e21_V_per_m2": -1.79, "asymmetry": 0.0}}}, "structure": {"cell": {"a": 3.335, "c": 10.738}, "sites": [["Sc", "2a", 0, 0, 0], ["Co", "4d", 0, 0.5, 0.25], ["B", "4e", 0, 0, 0.3612], ["C", "2b", 0, 0, 0.5]], "relaxed_in": "r²SCAN", "starting_structure": "a calculated one from the Alexandria database"}, "ground_state": {"method": "r²SCAN", "program": "dft", "energy_above_hull_meV_per_atom": 52, "magnetic_order": "antiferromagnetic"}, "notes_on_the_results": {"notes": ["By Löwdin's projections, B's p orbital along the axis of Vzz holds 0.97 electrons, and the two across it 0.90 each on average. These counts move charge from anions to cations, so they compare only between sites with like neighbours, and to about 0.03 electron. In our tests an imbalance of under 0.2 electron followed the gradient poorly.", "At Sc, Co and C, a coarser mesh of k-points may change the gradient by up to a quarter, or by 0.04 × 10²¹ V/m² where it is small."]}, "run_times": {"this_property": ["r²SCAN single point with electric field gradients, 2 runs (12 atoms, spin-polarised): 23 s (726 k-points) and 44 s (1,536 k-points) on 16 vCPUs (AMD EPYC).", "r²SCAN single point (12 atoms, 726 k-points, spin-polarised): 25 s on 16 vCPUs (AMD EPYC).", "Together these used 25 vCPU-minutes."]}}